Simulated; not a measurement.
{"step": "RuCl2(CO)2* → RuCl(CO)2* + Cl*", "face": "CsCl-type RuSi(110)", "about": "Part of a network of reactions for the thermal atomic layer deposition of RuSi on itself. The slab was cut from the crystal at rev-vdW-DF2's lattice (a = 2.931 Å), and is 6.3 Å thick, with its lowest 50% of atoms held and Ru and Si outermost. In rev-vdW-DF2 it had the lowest surface energy of 8 endings of 5 low-index faces that aren't polar, each in its smallest cell, at chemical potentials midway between those of the film's equilibria with its two neighbouring solids. In rev-vdW-DF2's tests of this slab with Cl, CO and an adatom, a finer k-mesh than the energies' moved an energy of adsorption by up to 0.03 eV (1.5%), a wider cell (where the site was the same) by 0.02 eV (1.1%), and more held layers by 0.04 eV (2.2%), where the percentages are of those energies' mean size. The film is taken to be this form of the crystal, though it may grow in another, or be amorphous.", "method": "Plane-wave PAW DFT in our DFT code. rev-vdW-DF2 made the structures and vibrations, from starts that learned potentials proposed, and r²SCAN+rVV10, optB88-vdW and RPBE are single points on those structures. optB88-vdW is close kin to rev-vdW-DF2, so their agreement shows little, and RPBE has no dispersion, so it binds large fragments too weakly. A star marks what is adsorbed. Each fragment is alone in its cell on a clean face, where a film that grows is crowded and rough. Energies are electronic, with no zero-point energy unless they say so. The slab is Ru32Si32, with its lowest 32 atoms held, in a cell of 0.97 nm² by 22.5 Å, with a dipole correction. Its k-mesh is 2×2 shifted for structures and 3×3 for energies, which are extrapolated from a Gaussian smearing of 0.2 eV. Each energy had a search for lower electronic states. rev-vdW-DF2's also tested for a magnet, and the other methods have spin only where it found one. Wavenumbers are with the slab held still, so by the reduced mass the stretch of a bond to one of its atoms is too low, by up to about half where that atom is much the lighter. Reactants and products are each at their lowest found, and apart, from runs that aren't among those timed here. Atoms count as bonded within 1.22 times the sum of their covalent radii plus 0.1 Å, and hollows of different stacking aren't told apart.", "search": "The learned potential PET-MAD began 18 scans and 40 guesses with the bonds half made, and refined the lowest, which it also tried at 24 other places. Another learned potential climbed from 32 copies of the lowest tops. DFT tried 3 of the lowest paths, and a lower one may exist. Moves between sites and conformers are taken to be faster than the step. One calculator jumped between all these structures, which is the likely cause of any warning on its trajectory's energy.", "known_errors": ["Against 15 barriers of small molecules on Ru, Rh, Ir and NiAl, derived from measurements (three are those of functionals that match molecular beams, one of them RPBE), the mean absolute error was 0.41 eV (46% of the mean size) in rev-vdW-DF2, 0.50 (55%) in r²SCAN+rVV10, 0.35 (39%) in optB88-vdW and 0.16 (18%) in RPBE. On average rev-vdW-DF2 put the 7 from the gas 0.56 eV (77%) too low, the 5 splittings on the surface 0.29 eV (31%) too low and the 3 recombinations 0.28 eV (22%) too high. In rev-vdW-DF2, 29 differences between them of over 0.2 eV (0.87 on average) were 58% off, and 86% had the right sign. So rev-vdW-DF2 missed our pass mark (0.2 eV and 25%, with differences under 50% off and 85% right in sign). RPBE met it. Trends between faces are barely tested. No measured case had a halogen, a precursor or a large ligand, or was on Mo or a silicide.", "In all 26 whole reactions that were checked against tabulated enthalpies (of metal halides, carbonyls and RuO₄), all four methods put the way from the gaseous precursor to the film too far uphill, by a mean 1.6 to 1.9 eV a molecule (47% to 57% of the mean size). Their spread doesn't show this error, and how it's shared among the steps is unknown.", "A random 162 steps were searched again on PET-MAD alone, about three times as hard and from another seed. In rev-vdW-DF2 its top was over 0.1 eV lower (about 14% of a typical barrier) in 24, and that much higher in 11. Only 10 of the lower ones were converged saddles that lead to the products, and those were at most 0.5 eV lower.", "As a test of the program alone, VASP made r²SCAN+rVV10 single points on the same structures for 1099 steps of smaller fragments without spin. Its barriers differed from our DFT code's by a mean 0.004 eV (0.6% of their mean size), and by at most 0.03."], "outcome": "The top is a saddle that was converged on DFT's forces, with a negative curvature along its mode. DFT relaxations from its two sides gave the structures before and after it. Those could stop at 0.05 eV/Å, so either may be a shelf and no true minimum.", "top_above_the_reactants_eV": {"rev-vdW-DF2": 0.73, "r²SCAN+rVV10": 0.78, "optB88-vdW": 0.71, "RPBE": 0.57, "range": "0.21 eV, 30% of their mean size (0.07 eV without RPBE)"}, "reaction_energy_eV": {"rev-vdW-DF2": 0.21, "r²SCAN+rVV10": 0.2, "optB88-vdW": 0.22, "RPBE": -0.06, "range": "0.28 eV, 162% of their mean size (0.02 eV without RPBE)", "signs": "differ, but only by RPBE's"}, "rates": {"about": "By transition-state theory, at kT/h over the highest in free energy of the top and the two sides, with no tunnelling, diffusion or count of equivalent paths. Where two fragments meet, a constant is per site, and is to be multiplied by both coverages. The adsorbate's atoms vibrate harmonically on a rigid slab, with imaginary modes and those under 50 cm⁻¹ raised to that, which understates the entropy of what is loosely bound.", "°C": [200, 300, 400], "forward": {"rev-vdW-DF2_zero_point_change_to_the_top_eV": -0.02, "rev-vdW-DF2_prefactor_over_the_top_at_300_°C_per_s": "1.3e+13", "log10_rate_constant_per_s": {"rev-vdW-DF2": [5.6, 6.9, 7.9], "r²SCAN+rVV10": [5.0, 6.5, 7.5], "optB88-vdW": [5.7, 7.0, 8.0], "RPBE": [7.2, 8.3, 9.0], "range": [2.2, 1.8, 1.5], "range_without_RPBE": [0.7, 0.5, 0.5]}}, "backward": {"rev-vdW-DF2_zero_point_change_to_the_top_eV": -0.02, "rev-vdW-DF2_prefactor_over_the_top_at_300_°C_per_s": "1.1e+12", "log10_rate_constant_per_s": {"rev-vdW-DF2": [6.7, 7.6, 8.3], "r²SCAN+rVV10": [6.1, 7.1, 7.9], "optB88-vdW": [7.0, 7.9, 8.5], "RPBE": [5.5, 6.7, 7.5], "range": [1.5, 1.2, 1.0], "range_without_RPBE": [0.9, 0.8, 0.6]}}}, "in_rev-vdW-DF2": {"apart": {"RuCl2(CO)2*": "Ru to 2 Ru and 1 Si; C to 1 Ru (×2); Cl to 1 Ru (×2)", "RuCl(CO)2*": "Ru to 2 Ru and 2 Si; C to 1 Ru; Cl to 1 Ru", "Cl*": "Cl to 2 Ru"}, "along_the_path": {"before": {"eV_against_the_top_on_the_structures_mesh": -0.74, "parting_Ru1–Cl6_Å": 2.45, "bonded": "Ru to 2 Ru and 1 Si; C to 1 Ru (×2); Cl to 1 Ru (×2)"}, "top": {"eV_against_the_top_on_the_structures_mesh": 0.0, "parting_Ru1–Cl6_Å": 4.84, "bonded": "Ru to 2 Ru and 1 Si; C to 1 Ru (×2); Cl to 1 Ru (×2)"}, "after": {"eV_against_the_top_on_the_structures_mesh": 0.0, "parting_Ru1–Cl6_Å": 5.41, "bonded": "Ru to 2 Ru and 1 Si; C to 1 Ru (×2); Cl to 1 Ru (×2)"}}, "at_the_top": {"bonds_to_the_slab_Å": {"Ru1–Si(s)": [2.26], "Ru1–Ru(s)": [2.82, 2.84], "C2–Ru(s)": [2.14], "C4–Ru(s)": [2.06], "Cl6–Ru(s)": [2.4], "Cl7–Ru(s)": [2.59]}, "own_bonds_Å": {"Ru1–C2": 1.96, "C2–O3": 1.18, "Ru1–C4": 2.0, "C4–O5": 1.18, "Ru1–Cl7": 2.43}, "bader_charge_e": -1.43, "bader_charges_e": {"Ru1": 0.16, "C2": 0.74, "O3": -1.07, "C4": 0.77, "O5": -1.06, "Cl6": -0.49, "Cl7": -0.48}, "work_function_eV": {"clean": 5.14, "with_it": 5.9}, "d_band_centre_of_the_bonded_atoms_when_clean_eV": -1.33, "largest_move_of_a_slab_atom_Å": 0.22, "wavenumbers_cm-1": "9 42 54 69 75 94 112 156 180 203 216 253 258 350 378 417 435 473 507 1793 1822", "structure_Å": "Ru1 0.00 0.00 1.92; C2 -0.34 1.92 2.12; O3 -0.43 2.68 3.01; C4 -1.96 -0.36 2.05; O5 -2.62 -0.50 3.01; Cl6 4.55 1.61 2.27; Cl7 0.81 -2.24 2.37; Si(s) 0.67 -0.41 -0.20; Ru(s) -0.38 2.04 -0.02; Ru(s) -2.02 -0.37 -0.01; Ru(s) 4.80 1.96 -0.09; Ru(s) 1.44 -2.83 -0.07"}}, "doubts": ["Some of these results are doubtful; see the notes after them."], "notes_on_the_results": {"doubts": ["On a rigid slab the saddle has no imaginary mode, so its lowest one is left out of the rates."]}, "run_times": ["a search for a fragment's poses with the learned potential PET-MAD (71 atoms): 518 s on 16 vCPUs (AMD EPYC).", "a search for a step's saddles with the learned potential PET-MAD (71 atoms): 1,235 s on 16 vCPUs (AMD EPYC).", "rev-vdW-DF2 search for a saddle and its ends in our DFT code, with the learned potential PET-MAD choosing the steps, 2 runs (71 atoms): 163 to 865 s each on 16 vCPUs (AMD EPYC).", "rev-vdW-DF2 relaxation of a slab in our DFT code (64 atoms): 22 s on 16 vCPUs (AMD EPYC).", "rev-vdW-DF2 single point on a slab in our DFT code, with a search for lower electronic states, 3 runs (64 to 71 atoms): 13 to 249 s each on 16 vCPUs (AMD EPYC).", "r²SCAN+rVV10 single point on a slab in our DFT code, with a search for lower electronic states, 2 runs (64 to 71 atoms): 57 to 106 s each on 16 vCPUs (AMD EPYC).", "optB88-vdW single point on a slab in our DFT code, with a search for lower electronic states, 2 runs (64 to 71 atoms): 25 to 41 s each on 16 vCPUs (AMD EPYC).", "RPBE single point on a slab in our DFT code, with a search for lower electronic states, 2 runs (64 to 71 atoms): 15 to 35 s each on 16 vCPUs (AMD EPYC).", "searches for saddles and their ends with a learned potential, and not DFT (71 atoms): 43 s on one shared H100.", "rev-vdW-DF2 force constants of an adsorbate by finite differences in our DFT code, 2 runs (71 atoms): 231 to 340 s each on 16 vCPUs (AMD EPYC)."]}